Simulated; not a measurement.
{"formula": "Li2TiTaIr2Ga2", "space_group": "P-4m2", "property": "Mössbauer parameters", "of": {"nucleus": "193Ir"}, "method": {"name": "r²SCAN", "program": "dft", "known_error": "These runs use's own PAW data, which differ from the ground state's."}, "notes": ["Spin–orbit coupling is left out, which can move the gradients at and beside Ta and Ir. In our tests it moved some heavy elements' by next to nothing, and Bi's in Bi₂Se₃ by over half."], "values": {"sites": {"Ir": {"isomer_shift_mm_per_s": 1.27, "quadrupole_splitting_mm_per_s": 0.64, "Vzz_1e21_V_per_m2": 3.83, "asymmetry": 0.73, "Vzz_axis": "at right angles to c"}}}, "structure": {"cell": {"a": 4.315, "c": 6.086}, "sites": [["Li", "2g", 0, 0.5, 0.2403], ["Ti", "1a", 0, 0, 0], ["Ta", "1c", 0.5, 0.5, 0.5], ["Ir", "2g", 0, 0.5, 0.7468], ["Ga", "1b", 0.5, 0.5, 0], ["Ga", "1d", 0, 0, 0.5]], "relaxed_in": "r²SCAN", "starting_structure": "a calculated one from the Open Quantum Materials Database"}, "ground_state": {"method": "r²SCAN", "program": "dft", "energy_above_hull_meV_per_atom": 0, "magnetic_order": "none"}, "notes_on_the_results": {"notes": ["The parameters are for atoms at rest. Velocities are for the γ ray of 73 keV. The splitting has the sign of eQVzz, for the ground level's tabulated quadrupole moment Q of +751 mb (Stone, IAEA, INDC(NDS)-0833, 2021).", "By Löwdin's projections in the DFT code, Ir's d orbitals hold 8.00 electrons, and dxy + dx²−y² − (dxz + dyz)/2 − dz² is −0.04, with z along the axis of Vzz. These counts move charge from anions to cations, so they compare only between sites with like neighbours, and to about 0.03 electron. A positive imbalance makes Vzz more positive, but uneven p orbitals, which aren't counted, often outweigh it.", "The isomer shift is against Ir metal, from the density at the nucleus by a straight line that is fitted to the measured shifts of 7 sites. So few sites make the known error itself unsure, and five of them are complex ions, which we calculated in salts of our own choice."]}, "run_times": {"this_property": ["r²SCAN single point with electric field gradients (8 atoms, 3,528 k-points): 52 s on 4 vCPUs (Intel Xeon).", "r²SCAN single point with electric field gradients on a coarser k-mesh as a check (8 atoms, 1,694 k-points): 29 s on 4 vCPUs (Intel Xeon).", "r²SCAN single point (8 atoms, 768 k-points): 14 s on 4 vCPUs (AMD EPYC).", "Together these used 6.3 vCPU-minutes."]}}